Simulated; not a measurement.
{"formula": "SrSiO3", "space_group": "P-1", "property": "band gap under pressure", "method": {"name": "r²SCAN, from cells of slightly less and more volume with the shape and atoms relaxed, at 0 K", "program": "dft", "known_error": "In our tests of r²SCAN on nine mostly stiff crystals without moments, the gap's dE/d ln V was on average 1.0 eV from the measured one and its dE/dP 7 meV per GPa, though a soft crystal's error per GPa can be many times that."}, "notes": ["The remaining notes are on the crystal's structure and ground state.", "A real form can lie above another if it is made at high pressure or temperature. DFT can also misrank two forms, as r²SCAN puts rutile above anatase, and hcp Co above bcc.", "The gap in r²SCAN is typically 20 to 30% too narrow, by our tests."], "caution": "The crystal's structure or ground state is in some doubt; see the notes after the results.", "values": {"gap_slope_with_pressure_meV_per_GPa": 67.1, "gap_slope_with_log_volume_eV": -4.78, "least_direct_gap_slope_with_log_volume_eV": -4.78, "hydrostatic_bulk_modulus_GPa": 71.2}, "measured": ["Measured on SrSiO3 (Pm-3m): bulk modulus 211 GPa (diamond-anvil cell P-V data)."], "structure": {"cell": {"a": 6.944, "b": 6.957, "c": 9.706, "alpha": 69.55, "beta": 83.26, "gamma": 75.48}, "sites": [["Sr", "2i", 0.0788, 0.4124, 0.3374], ["Sr", "2i", 0.2401, 0.2511, 0.9976], ["Sr", "2i", 0.4129, 0.7704, 0.3489], ["Si", "2i", 0.0444, 0.018, 0.7045], ["Si", "2i", 0.2692, 0.7698, 0.9787], ["Si", "2i", 0.3849, 0.6636, 0.7071], ["O", "2i", 0.032, 0.7413, 0.3943], ["O", "2i", 0.1336, 0.6035, 0.0555], ["O", "2i", 0.1364, 0.1009, 0.2611], ["O", "2i", 0.1372, 0.9938, 0.8621], ["O", "2i", 0.2342, 0.894, 0.6222], ["O", "2i", 0.2732, 0.4757, 0.7377], ["O", "2i", 0.3823, 0.8372, 0.0824], ["O", "2i", 0.4254, 0.3718, 0.4003], ["O", "2i", 0.4403, 0.6866, 0.8613]], "relaxed_in": "r²SCAN", "starting_structure": "a calculated one from the Materials Project"}, "ground_state": {"method": "r²SCAN", "program": "dft", "energy_above_hull_meV_per_atom": 16, "band_gap_eV": 5.15, "magnetic_order": "none"}, "notes_on_the_results": {"notes": ["With 2% less and more volume (steps of 0.02 in ln V), and the shape and atoms relaxed, the pressure changes by +1.49 and −1.36 GPa, which is a bulk modulus of 71.2 GPa. Each 1% of volume changes a by 0.39%, b by 0.35% and c by 0.36%, and the angles too.", "The r²SCAN gap changes by +98 meV when squeezed and by −93 meV when stretched, so dE/d ln V is −4.78 eV and dE/dP is 67.1 meV per GPa.", "The gap stays direct, so the least direct gap has nearly the same slope.", "The remaining notes are on the crystal's structure and ground state.", "The crystal lies 16 meV per atom above another structure of this formula, a measured one (COD 2006166) in space group C2/c."]}, "run_times": {"this_property": ["r²SCAN relaxation in a fixed cell, 11 runs (30 atoms, 120 k-points): from 28 s (2 steps) to 4.4 min (7 steps) on 16 vCPUs, summing to 25 min.", "r²SCAN single point with band energies, 3 runs (30 atoms, 24 k-points): from 13 s to 32 s (both of those: bands at 76 k-points) on 16 vCPUs (AMD EPYC), summing to 66 s.", "Together these used 7.0 vCPU-hours."]}}